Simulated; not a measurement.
{"formula": "FrTa(PO4)2", "space_group": "C2/m", "property": "relaxed structure and formation energy", "method": {"name": "r²SCAN", "program": "dft", "known_error": "On oxides and halides in our tests, it missed measured formation enthalpies by 0.07 eV per atom and volumes by 1% on average."}, "notes": ["A learned potential took the relaxation's first steps, and DFT finished it. No distortion of lower symmetry was looked for, except any that an order of spins or orbitals brings, so the crystal may be unstable against one.", "The values with spin–orbit coupling rest on a further run, with no atom moved. All the others leave it out.", "The hull is built from a list of measured and predicted phases of these elements, in the same method. Most of those were relaxed by a learned potential and then loosely by DFT, which in a few left the potential's cell as it was.", "A label such as O1 counts that element's sites, in the structure's order.", "Our list of phases has no other structure of this formula, so none was compared.", "Nearly all the compounds of Fr from which the hull is built are copies of like elements' compounds, so a missing competing phase is likelier than usual.", "Francium has no stable isotope, so this crystal is radioactive.", "In a wide-gap oxide of Ti, V, Nb, Ta, Mo or W, the gap in r²SCAN is typically 0 to 15% below the measured edge of absorption, by our tests."], "structure": {"cell": {"a": 8.768, "b": 5.251, "c": 9.08, "beta": 93.31}, "sites": [["Fr", "2a", 0, 0, 0], ["Ta", "2c", 0, 0, 0.5], ["P", "4i", 0.3555, 0, 0.6879], ["O", "4i", 0.2099, 0, 0.5812], ["O", "4i", 0.3228, 0, 0.8457], ["O", "8j", 0.0502, 0.2637, 0.3562]], "relaxed_in": "r²SCAN", "before_relaxation": {"source": "a guess, made by putting other elements into another crystal's structure, with its cell estimated from like compounds, by learned potentials and a fit to DFT's volumes", "space_group": "C2/m", "cell": {"a": 8.834, "b": 5.264, "c": 9.022, "beta": 93.2}, "sites": [["Fr", "2a", 0, 0, 0], ["Ta", "2c", 0, 0, 0.5], ["P", "4i", 0.3545, 0, 0.692], ["O", "4i", 0.2075, 0, 0.5865], ["O", "4i", 0.3243, 0, 0.8524], ["O", "8j", 0.0522, 0.2636, 0.3548]]}}, "values": {"formation_energy_eV_per_atom": -2.674, "energy_above_hull_meV_per_atom": 0, "band_gap_eV": 3.94, "gap_is_direct": false, "least_direct_gap_eV": 4.06, "density_g_per_cm3": 4.73, "volume_Å3_per_atom": 17.39, "magnetic_order": "none", "formation_energy_with_spin_orbit_eV_per_atom": -2.673, "band_gap_with_spin_orbit_eV": 3.84, "least_direct_gap_with_spin_orbit_eV": 3.96, "dimensions_of_bonding": 3, "is_polar": false, "nearest_neighbours_Å": {"P–O": 1.48, "Ta–O": 1.94, "Fr–O": 3.23}, "neighbours": {"Fr": "10 O (2 at 3.23, 4 at 3.32 and 4 at 3.52 Å)", "Ta": "6 O (2 at 1.94 and 4 at 1.97 Å) [TaO₆ octahedron]", "P": "4 O (1 at 1.48 and 3 at 1.56 Å)", "O1": "1 P at 1.56 Å and 1 Ta at 1.94 Å (P–O–Ta 164°)", "O2": "1 P at 1.48 Å and 3 Fr (1 at 3.23 and 2 at 3.32 Å)", "O3": "1 P at 1.56 Å, 1 Ta at 1.97 Å (P–O–Ta 151°) and 1 Fr at 3.52 Å"}, "lowest_mixture_of_other_formulas": [{"formula": "TaO(PO4)", "space_group": "Pnma", "share_of_atoms": 0.583, "formation_energy_eV_per_atom": -2.812, "structure_is_from": "the Materials Project"}, {"formula": "FrPO3", "space_group": "P2_1/c", "share_of_atoms": 0.417, "formation_energy_eV_per_atom": -2.415, "structure_is_by_analogy": true}], "energy_above_that_mixture_meV_per_atom": -28}, "notes_on_the_results": {"notes": ["Through its 6 O, Ta shares corners with 6 P. Through its 4 O, P shares corners with 3 Ta. That count leaves out Fr.", "The formation energy is relative to bcc Fr (a calculated form, as the solid has never been made), bcc Ta, black P (measured enthalpies usually start from red P or else from white P, which lies higher) and O₂ molecules.", "The relaxed crystal is itself among the listed phases, one built by analogy with a form of CsTaP₂O₈.", "No moments survive from a start with parallel spins.", "The band gap is indirect, from the zone-boundary point k = (1, 0, −0.5) to Γ. The least direct gap lies at the zone-boundary point k = (0, 0, 0.5). Here k is in the reciprocal axes of the conventional cell."]}, "run_times": {"relaxation_and_ground_state": ["The learned potential PET-MAD, first guess at the structure, which DFT may not use (12 atoms): 12 s on 4 vCPUs (AMD EPYC).", "r²SCAN single point, 3 runs (12 atoms): from 14 s (36 k-points) to 48 s (50 k-points, spin-polarised) on 4 vCPUs (Intel Xeon), summing to 97 s.", "r²SCAN relaxation (12 atoms, 50 k-points, 10 steps): 2.2 min on 4 vCPUs (Intel Xeon).", "r²SCAN single point with band energies (12 atoms, 50 k-points, bands at 79 k-points): 8 s on 16 vCPUs (Intel Xeon).", "r²SCAN single point with band energies (12 atoms, 50 k-points, bands at 15 k-points): 20 s on 4 vCPUs (Intel Xeon).", "r²SCAN+SOC single point with band energies (12 atoms, 36 k-points, bands at 12 k-points): 27 s on 16 vCPUs (Intel Xeon).", "Together these used 27 vCPU-minutes."]}}